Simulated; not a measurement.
{"formula": "Mg8AuGa2", "space_group": "C2/m", "property": "plasma frequency and Fermi velocity", "method": {"name": "r²SCAN", "program": "The DFT code and BoltzTraP2 26.3.1", "known_error": "In our tests on 28 metals, its plasma frequencies missed the measured ones by 13% in the median and were mostly too high, most of all in the magnets Fe and FeSn, at 1.7 and 2.6 times the measured."}, "notes": ["BoltzTraP2 interpolated the bands from 2071 irreducible k-points. The sums over the Fermi surface are at 300 K, without spin–orbit coupling. The plasma frequency is Drude's, unscreened. All electrons are taken to have one mean free path λ, which isn't calculated. Correlations that make electrons heavier are left out."], "values": {"plasma_frequency_eV": 5.19, "rms_fermi_velocity_1e5_m_per_s": 8.18, "resistivity_times_mean_free_path_1e-16_ohm_m2": 15.7, "lowest_plasma_frequency_eV": 5.04, "highest_plasma_frequency_eV": 5.45, "resistivity_times_mean_free_path_along_best_axis_1e-16_ohm_m2": 14.6, "resistivity_times_mean_free_path_along_worst_axis_1e-16_ohm_m2": 16.4}, "structure": {"cell": {"a": 15.675, "b": 4.567, "c": 6.715, "beta": 113.22}, "sites": [["Mg", "4i", 0.0969, 0, 0.4422], ["Mg", "4i", 0.165, 0, 0.9354], ["Mg", "4i", 0.3095, 0, 0.7246], ["Mg", "4i", 0.4771, 0, 0.2145], ["Au", "2a", 0, 0, 0], ["Ga", "4i", 0.3215, 0, 0.3223]], "relaxed_in": "r²SCAN", "starting_structure": "a calculated one from the Alexandria database"}, "ground_state": {"method": "r²SCAN", "program": "dft", "energy_above_hull_meV_per_atom": 35, "magnetic_order": "none"}, "notes_on_the_results": {"notes": ["The plasma frequency is 5.45 eV at 12° from a, 5.07 along b and 5.04 at 12° from the normal to the ab plane, with a root mean square of 5.19. On their own k-mesh, these sums have 0.31 states per eV and atom at the Fermi level.", "The resistivity times λ is 14.6 × 10⁻¹⁶ Ω m² at 11° from the normal to the bc plane, 16.1 at 11° from c and 16.4 along b, with a harmonic mean of 15.7."]}, "run_times": {"this_property": ["r²SCAN single point with band energies, 7 runs (11 atoms, 192 k-points): from 10 s (bands at 102 k-points) to 43 s (bands at 2,071 k-points) on 16 vCPUs (AMD EPYC), summing to 2.1 min.", "BoltzTraP2, band interpolation and Boltzmann transport, 4 runs (11 atoms, 7 bands): from 7 s (102 irreducible k-points) to 21 s (2,071 irreducible k-points) on 4 vCPUs (AMD EPYC), summing to 48 s.", "Together these used 37 vCPU-minutes."]}}